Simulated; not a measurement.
{"formula": "C8H12O6P2", "space_group": "P2_1/c", "property": "band gap", "method": {"name": "HSE06, without phonons or spin–orbit coupling, but for the values that name the coupling", "program": "dft", "known_error": "In our tests on crystals of molecules or rare-gas atoms, HSE06's gap was 2 to 4.6 eV narrower than our G₀W₀'s and 3.8 narrower than one measured band gap, though 0.3 above one edge of absorption."}, "notes": ["Coordinates of k are in the reciprocal axes of the conventional cell."], "structure": {"cell": {"a": 8.469, "b": 7.557, "c": 9.314, "beta": 119.47}, "sites": [["C", "4e", 0.0803, 0.1346, 0.1147], ["C", "4e", 0.0838, 0.5635, 0.412], ["C", "4e", 0.1633, 0.0719, 0.0279], ["C", "4e", 0.1759, 0.6337, 0.3206], ["H", "4e", 0.0822, 0.7075, 0.2102], ["H", "4e", 0.145, 0.2385, 0.2054], ["H", "4e", 0.2353, 0.5275, 0.283], ["H", "4e", 0.2913, 0.1285, 0.051], ["H", "4e", 0.3656, 0.0318, 0.5479], ["H", "4e", 0.4679, 0.6755, 0.6996], ["P", "4e", 0.3613, 0.7231, 0.9466], ["O", "4e", 0.2753, 0.5668, -0.0049], ["O", "4e", 0.4649, 0.6637, 0.8623], ["O", "4e", 0.4973, 0.6763, 0.607]], "relaxed_in": "r²SCAN+rVV10", "starting_structure": "a measured one from the Crystallography Open Database"}, "values": {"band_gap_eV": 5.51, "gap_type": "indirect", "valence_top_at": "zone-boundary point k = (0.5, 0, 0)", "conduction_bottom_at": "Γ", "least_direct_gap_eV": 5.54, "least_direct_gap_at": "Γ", "band_gap_with_spin_orbit_eV": 5.51}, "ground_state": {"method": "r²SCAN+rVV10", "program": "dft", "energy_above_hull_meV_per_atom": 65, "band_gap_eV": 4.7, "magnetic_order": "none"}, "notes_on_the_results": {"notes": ["Spin–orbit coupling doesn't change the gap in r²SCAN on this structure, and so is taken not to change HSE06's."]}, "run_times": {"this_property": ["HSE06 single point with band energies (56 atoms, 18 k-points, bands at 9 k-points): 36 s on 16 vCPUs (Intel Xeon).", "r²SCAN single point, 2 runs (56 atoms): 6 s (3×3×3 k-mesh) and 18 s (100 k-points) on 16 vCPUs (AMD EPYC).", "r²SCAN single point with band energies, 2 runs (56 atoms, 3×3×3 k-mesh): 14 s (bands at 48 k-points) and 36 s (bands at 76 k-points) on 16 vCPUs.", "r²SCAN+SOC single point with band energies (56 atoms, 3×3×3 k-mesh, with a search for the band edges over many further k-points): 23 s on 16 vCPUs (AMD EPYC).", "Together these used 35 vCPU-minutes.", "Of these, the runs added for a study of the band edges with spin–orbit coupling (methods run: r²SCAN, r²SCAN+SOC) used 26 vCPU-minutes.", "A calculation may also rest on runs that weren't added for it."]}}